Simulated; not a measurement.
{"formula": "Ca4RuAg", "space_group": "C2/c", "property": "Bader charges", "method": {"name": "r²SCAN, with Bader's analysis of the density", "program": "our DFT code", "known_error": "In our tests on over 100 crystals, our DFT code's and VASP's mean charges of an element differed by 0.01 e in the median, and by about 0.3 e at most, in perchlorates, where our DFT code's match a calculation with all the electrons."}, "notes": ["A Bader charge is not an oxidation state: in a salt it's usually smaller, and in an alloy it also counts how the atoms share the space.", "Our own script averages the atoms' charges, and gives any maximum of the density on a bond between two like atoms of a non-metal or metalloid to those atoms.", "Electrons between the atoms, as in an electride, count as an atom's unless the density has a maximum there."], "structure": {"cell": {"a": 9.338, "b": 13.636, "c": 6.527, "beta": 122.45}, "sites": [["Ca", "8f", 0.1155, 0.1682, 0.0874], ["Ca", "8f", 0.2146, 0.4393, 0.2874], ["Ru", "4e", 0, 0.0017, 0.25], ["Ag", "4e", 0, 0.6373, 0.25]], "relaxed_in": "r²SCAN", "starting_structure": "a calculated one from the Alexandria database"}, "values": {"mean_charges_e": {"Ca": 1.15, "Ru": -2.55, "Ag": -2.06}, "mean_basin_volumes_Å3": {"Ca": 19.1, "Ru": 44.6, "Ag": 54.3}}, "ground_state": {"method": "r²SCAN", "program": "our DFT code", "energy_above_hull_meV_per_atom": 73, "magnetic_order": "none"}, "run_times": {"this_property": ["Our DFT code, r²SCAN single point with Bader charges (12 atoms, 288 k-points): 16 s on 16 vCPUs (AMD EPYC)."]}}